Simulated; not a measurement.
{"formula": "SrTaRuAs2", "space_group": "I-4m2", "property": "plasma frequency and Fermi velocity", "method": {"name": "r²SCAN", "program": "The DFT code and BoltzTraP2 26.3.1", "known_error": "In our tests on 28 metals, its plasma frequencies missed the measured ones by 13% in the median and were mostly too high, most of all in the magnets Fe and FeSn, at 1.7 and 2.6 times the measured."}, "notes": ["BoltzTraP2 interpolated the bands from 525 irreducible k-points. The sums over the Fermi surface are at 300 K, without spin–orbit coupling. The plasma frequency is Drude's, unscreened. All electrons are taken to have one mean free path λ, which isn't calculated. Correlations that make electrons heavier are left out."], "structure": {"cell": {"a": 3.949, "c": 13.546}, "sites": [["Sr", "2a", 0, 0, 0], ["Ta", "2c", 0, 0.5, 0.25], ["Ru", "2d", 0, 0.5, 0.75], ["As", "4e", 0, 0, 0.3711]], "relaxed_in": "r²SCAN", "starting_structure": "a calculated one from the Alexandria database"}, "values": {"plasma_frequency_eV": 2.78, "rms_fermi_velocity_1e5_m_per_s": 3.44, "resistivity_times_mean_free_path_1e-16_ohm_m2": 23.4, "lowest_plasma_frequency_eV": 1.22, "highest_plasma_frequency_eV": 3.3, "resistivity_times_mean_free_path_along_best_axis_1e-16_ohm_m2": 17.1, "resistivity_times_mean_free_path_along_worst_axis_1e-16_ohm_m2": 87.0}, "ground_state": {"method": "r²SCAN", "program": "dft", "energy_above_hull_meV_per_atom": 103, "magnetic_order": "none"}, "notes_on_the_results": {"notes": ["The plasma frequency is 3.30 eV in the ab plane and 1.22 along c, with a root mean square of 2.78. On their own k-mesh, these sums have 0.53 states per eV and atom at the Fermi level.", "The resistivity times λ is 17.1 × 10⁻¹⁶ Ω m² in the ab plane and 87.0 along c, with a harmonic mean of 23.4."]}, "run_times": {"this_property": ["r²SCAN single point with band energies, 4 runs (5 atoms, 400 k-points): from 17 s (bands at 320 k-points) to 29 s (bands at 180 k-points) on 4 vCPUs, summing to 86 s.", "r²SCAN single point with band energies (5 atoms, 400 k-points, bands at 525 k-points): 6 s on 16 vCPUs (AMD EPYC).", "BoltzTraP2, band interpolation and Boltzmann transport, 3 runs (5 atoms, 4 bands): from 3 s (87 irreducible k-points) to 5 s (525 irreducible k-points) on 4 vCPUs (AMD EPYC), summing to 11 s.", "Together these used 8.1 vCPU-minutes."]}}